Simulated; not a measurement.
{"formula": "TbMgNi", "space_group": "Cmcm", "property": "vacancy", "of": {"defect": "Ni vacancy", "charge": 0}, "method": {"name": "r²SCAN supercell, relaxed in a fixed cell", "program": "our DFT code", "known_error": "In 25 pure metals the vacancy's energy was 0.3 eV from the measured one on average and up to 1.1 eV off; no alloy or metallic compound was checked, and of magnetic compounds only two oxides, whose O vacancies were 0.3 and 0.9 eV too high."}, "notes": ["It is in a supercell of 54 atoms that repeats every 10.4 Å.", "The 4f electrons of Tb are held in the core, so their moments are left out, and their number can't change beside a vacancy.", "In the compound the chemical potential of Ni is at most its element's, and wherever it is lower, the vacancy costs less by as much.", "The remaining notes are on the crystal's structure and ground state.", "Tb is calculated as trivalent, with its 4f electrons held in the core, so their moment and levels are left out. Its PAW file is pslibrary's, regenerated with an added f projector that was set by agreement with VASP."], "caution": "The crystal's structure or ground state is in some doubt; see the notes after the results.", "values": {"formation_energy_with_its_atom_put_in_its_element_eV": 0.99, "the_same_with_no_atom_moved_eV": 1.07, "element_as": "ferromagnetic fcc Ni (space group Fm-3m)", "change_of_net_moment_without_4f_moments_muB": 0.0}, "structure": {"cell": {"a": 3.638, "b": 17.719, "c": 3.937}, "sites": [["Tb", "4c", 0, 0.0868, 0.25], ["Mg", "4c", 0, 0.2966, 0.25], ["Ni", "4c", 0, 0.4577, 0.25]], "relaxed_in": "r²SCAN", "starting_structure": "a calculated one from the Materials Project"}, "ground_state": {"method": "r²SCAN", "program": "our DFT code", "energy_above_hull_meV_per_atom": 0, "magnetic_order_without_4f_moments": "none"}, "notes_on_the_results": {"notes": ["Relaxing moves the nearest atoms: 2 Ni by 0.07 Å outwards; 6 Tb by 0.01 Å inwards on average; 1 Mg by 0.14 Å outwards.", "A learned potential (PET-OMat) gave DFT its first guess, and found no other low minimum by pushing the atoms around this vacancy.", "The remaining notes are on the crystal's structure and ground state.", "Learned potentials relaxed some other structures of this formula and put them higher, and DFT didn't calculate them, so one may still be lower."]}, "run_times": {"this_property": ["The learned potential PET-OMat, relaxations of a supercell with a vacancy (53 atoms, 1 defect position): 40 s on 16 vCPUs (AMD EPYC).", "Our DFT code, r²SCAN relaxation in a fixed cell, 2 runs (16 k-points, 4 steps): 36 s (54 atoms) and 55 s (53 atoms) on 16 vCPUs (Intel Xeon).", "Our DFT code, r²SCAN single point, 5 runs: from 30 s (6 atoms, 1,152 k-points) to 5.1 min (53 atoms, 128 k-points) on 16 vCPUs (Intel Xeon), summing to 9.7 min.", "Our DFT code, r²SCAN single point (6 atoms, 144 k-points): 30 s on 4 vCPUs (Intel Xeon).", "Together these used 3.2 vCPU-hours.", "Its runs, timed or not, include those on the perfect crystal, but not any shared ones behind its element's energy."]}}